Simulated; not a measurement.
{"formula": "Tl2IrF6", "space_group": "P-3m1", "property": "refractive index and optical absorption", "method": {"name": "r²SCAN by independent particles, moved to HSE06's gap, without excitons, local fields, phonons or spin–orbit coupling", "program": "dft", "known_error": "We have no test on magnets, and in our tests on 54 other crystals with direct gaps over 1.2 eV, it missed the refractive index measured below the gap by 3% on average."}, "notes": ["Spin–orbit coupling, which is left out, may change the gap and this spectrum.", "The onsets share the error of HSE06's gap. In our one test on a magnet of a 4d or 5d metal HSE06's gap was about 2 eV wider than the measured one, and in 44 magnetic insulators of 3d metals it missed by 0.7 eV on average.", "The remaining notes are on the crystal's structure and ground state.", "With spin–orbit coupling a gap in r²SCAN is usually too narrow, so it needn't be nearer the real one than the gap without.", "The magnetic orders were compared without spin–orbit coupling, which is strong on Ir, and can change which is lowest.", "r²SCAN can choose the wrong magnetic order, or give one to a crystal that really has none."], "caution": "Some of these results are doubtful; see the notes after them.", "values": {"refractive_index_at_long_wavelengths": 1.84, "electronic_permittivity": 3.37, "refractive_index_at_589_nm": 1.79, "refractive_index_at_589_nm_by_polarisation": {"across c": 1.75, "along c": 1.86}, "birefringence_at_long_wavelengths": 0.029, "birefringence_at_589_nm": 0.121, "abbe_number": null, "onset_of_direct_absorption_at_1_per_μm_eV": 2.05, "onset_above_band_gap_eV": 0.09, "onset_of_direct_absorption_at_10_per_μm_eV": 5.51, "direct_absorption_at_589_nm_per_μm": 4.7, "efficiency_of_an_ideal_solar_cell_0.5_μm_thick_by_direct_absorption_percent": 6.0}, "structure": {"cell": {"a": 5.969, "c": 4.771}, "sites": [["Tl", "2d", "1/3", "2/3", 0.2916], ["Ir", "1a", 0, 0, 0], ["F", "6i", 0.1577, 0.8423, 0.7758]], "relaxed_in": "r²SCAN", "starting_structure": "a calculated one, made by putting other elements into a structure from the Materials Project or the Crystallography Open Database and relaxing it with the learned potential PET-OMat"}, "ground_state": {"method": "r²SCAN", "program": "dft", "energy_above_hull_meV_per_atom": 0, "magnetic_order": "antiferromagnetic"}, "notes_on_the_results": {"notes": ["Every transition is moved up by 1.45 eV, which makes the least direct gap 2.05 eV, as in HSE06. The band gap in HSE06 is 1.96 eV, and without phonons nothing is absorbed between the two.", "The transition across r²SCAN's least direct gap is forbidden or nearly so: its Kane energy 2|p|²/m is under 0.01 eV. No transition at that point up to 3.0 eV higher has a mean Kane energy of 1 eV.", "Up to 9 eV, the mean ε₂, smoothed by 0.1 eV, has 5 peaks, of which the lowest in energy and the most prominent are 0.23 at 3.2 eV, 1.9 at 5.7 eV, 2.9 at 6.9 eV and 7.1 at 8.9 eV.", "Light of 589 nm lies above the direct gap, so the index there is the real part of a complex one, which we haven't tested and which can change fast with the wavelength. The mean index doesn't rise from 656 nm to 486, where it is 1.90 and 1.86, so it has no Abbe number.", "Sunlight (AM1.5G) offers 15.5 mA/cm² above the band gap of 1.96 eV, of which a film 500 nm thick on a mirror, with no reflection at its front, absorbs 4.0 by direct transitions. With only the radiative loss of a perfect absorber with that gap, a film's efficiency would be 6.0%. That is as uncertain as the absorption near the edge.", "The shift exceeds the gap that it corrects, so the strength of the absorption near the edge is uncertain. Where that absorption is strong, the index is uncertain too, even at long wavelengths. In a magnet one shift for all transitions is crude, and those within an ion's own shell, which colour many such crystals, are missing. With Tl, spin–orbit coupling could lower the edge by anything from almost nothing to about 1.2 eV, and no value from this spectrum is corrected for that. If p, d or f levels of Tl and Ir form a band edge, spin–orbit coupling mixes them, which can brighten a weak or forbidden transition, though not one that parity forbids.", "The order of its spins splits polarisations that the given structure makes alike, so the spread of the onsets is unsure, and the birefringence may owe something to that order.", "The remaining notes are on the crystal's structure and ground state.", "Without a U, the gap in r²SCAN of a compound with moments on an open d shell can be several times too narrow.", "Spin–orbit coupling takes the ground state's largest spin moment from 0.52 to 0.28 μB."]}, "run_times": {"this_property": ["HSE06 single point with band energies (18 atoms, 30 k-points, bands at 7 k-points, spin-polarised): 86 s on 16 vCPUs (AMD EPYC).", "r²SCAN single point with independent-particle optics (18 atoms, 192 k-points, 156 bands, k·p interpolation between the k-points, spin-polarised): 65 s on 16 vCPUs (AMD EPYC).", "r²SCAN single point with independent-particle optics (18 atoms, 192 k-points, 1 k-point for the optics, 35 empty bands, spin-polarised): 35 s on 16 vCPUs (Intel Xeon).", "Together these used 50 vCPU-minutes."]}}